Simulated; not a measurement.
{"formula": "InGa3N4", "space_group": "Cm", "property": "surface energy and band edges", "of": {"face": "(0 1 0)", "termination": "InGa3N4, with InGa3N4 at 1.63 Å beneath it as cut"}, "method": {"name": "r²SCAN on a slab, with HSE06 for the band edges that are marked so", "program": "dft", "known_error": "In our tests on ten faces, ionisation energies were on average 0.4 eV off in HSE06 and 0.8 in r²SCAN, and up to 1.1 and 1.7 too low (MgO), and seven faces' affinities 0.3 and 0.4 eV off on average, and up to 0.9 and 1.2; the surface energy is untested."}, "notes": ["The cut breaks 9.9 Ga–N (1.96 to 2.00 Å) and 3.3 In–N (2.09 Å) bonds per nm², for the two new faces together.", "The slab is bare and stoichiometric. A learned potential (PET-OMat) chose its cut and starting positions, from which r²SCAN relaxed it, with its middle held. A reconstruction may have been missed.", "The remaining notes are on the crystal's structure and ground state.", "The gap in r²SCAN is typically 20 to 30% too narrow, by our tests."], "structure": {"cell": {"a": 12.063, "b": 3.266, "c": 5.681, "beta": 117.8}, "sites": [["In", "2a", 0, 0, 0], ["Ga", "2a", 0.2459, 0, 0.5812], ["Ga", "2a", 0.4981, 0, 0.5038], ["Ga", "2a", 0.7542, 0, 0.0913], ["N", "2a", 0.1994, 0, 0.1997], ["N", "2a", 0.4265, 0, 0.7427], ["N", "2a", 0.6864, 0, 0.6925], ["N", "2a", 0.9374, 0, 0.2919]], "relaxed_in": "r²SCAN", "starting_structure": "an ordered model of a disordered alloy, made by putting other elements into a structure from the Materials Project or the Crystallography Open Database and relaxing it with the learned potential PET-OMat", "slab": {"atoms": 88, "thickness_A": 18.0, "surface_cell": {"a": 5.68, "b": 10.67, "gamma": 89.7}}}, "values": {"surface_energy_J_per_m2": 1.65, "ionisation_energy_eV": 5.57, "electron_affinity_eV": 4.18, "ionisation_energy_hse06_eV": 5.97, "electron_affinity_hse06_eV": 3.79, "gap_at_face_eV": 1.39, "tensile_surface_stress_averaged_over_directions_N_per_m": -0.3, "outer_atoms_move_out_from_slab_middle_A": {"In": 0.06, "Ga": {"least": -0.34, "greatest": -0.24}, "N": {"least": -0.18, "greatest": 0.19}}}, "ground_state": {"method": "r²SCAN", "program": "dft", "energy_above_hull_meV_per_atom": 55, "magnetic_order": "none"}, "run_times": {"this_property": ["The learned potential PET-OMat, first guess at the structure, which DFT may not use (8 atoms): 11 s on 4 vCPUs (AMD EPYC).", "The learned potential PET-OMat, screening and relaxations of candidate slabs, 4 runs (at most 128 atoms): from 47 s (1 face) to 4.1 min (14 faces) on 16 vCPUs, summing to 6.7 min.", "r²SCAN relaxation in a fixed cell, 7 runs (cell with vacuum): from 17 s (32 atoms, 9 k-points, 5 steps) to 74 s (32 atoms, 72 k-points, 5 steps) on 16 vCPUs (AMD EPYC), summing to 4.2 min.", "r²SCAN single point, 20 runs: from 15 s (24 atoms, 28 k-points, cell with vacuum) to 2.2 min (64 atoms, 90 k-points, cell with vacuum) on 16 vCPUs (AMD EPYC), summing to 16 min.", "r²SCAN single point, 6 runs: from 9 s (8 atoms, 120 k-points) to 19 s (16 atoms, 80 k-points) on 4 vCPUs (AMD EPYC), summing to 72 s.", "r²SCAN single point with band energies, 2 runs (cell with vacuum): 41 s (48 atoms, 16 k-points, bands at 20 k-points) and 2.2 min (88 atoms, 8 k-points, bands at 22 k-points) on 16 vCPUs (AMD EPYC).", "r²SCAN single point with band energies, 2 runs (8 atoms, bands at 1 k-point): 6 s (80 k-points) and 9 s (225 k-points) on 4 vCPUs (AMD EPYC).", "HSE06 single point with band energies (8 atoms, 225 k-points, bands at 1 k-point): 13 s on 16 vCPUs (AMD EPYC).", "HSE06 single point, 3 runs (cell with vacuum): from 3.9 min (32 atoms, 4 k-points) to 13 min (56 atoms, 6 k-points) on 16 vCPUs (AMD EPYC), summing to 26 min.", "Together these used 15 vCPU-hours.", "These runs were for 6 cuts of its faces together."]}}